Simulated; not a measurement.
{"series": "added H (3/2 for each (1×1) cell), on bare close-packed faces of the class: metal", "what_changes": "the material, and with it the slab's cell and thickness", "about": "These values are gathered from the members' own records, and the series may have further members that aren't given here. A pair of members is compared in the methods that have both. The methods disagree on it if two put it in opposite orders, each by more than any stated margin, and it's otherwise too close to tell if one is within that margin. Signs are counted likewise. A percentage is null where the mean size is within the margin. Agreement between methods doesn't show that they're right.", "quantities": [{"quantity": "the mean energy of 1/2 H₂(g) → H(surface), in eV", "methods_and_checks": [{"for": ["bare Ag(111), at 20.8 per nm²", "bare Al(111), at 21.8 per nm²", "bare Cu(111), at 27.3 per nm²", "bare Ir(111), at 23.6 per nm²", "bare Pd(111), at 22.9 per nm²", "bare Pt(111), at 22.5 per nm²", "bare Rh(111), at 24.1 per nm²", "bare Ru(0001), at 23.8 per nm²"], "about": "r²SCAN+rVV10, on the lowest structures that a search on learned potentials and DFT's relaxations found. A mean or a change counts from the starting surface. RPBE and rev-vdW-DF2 are single points on the r²SCAN+rVV10 structures and lattice, and of those only rev-vdW-DF2 has dispersion. The cell keeps the untreated lattice, so a modified layer can be strained. Energies have no zero-point, thermal or spin–orbit terms, and none is a barrier. Against measurements, r²SCAN+rVV10 overbound atoms on metals by a mean 12% of their bonds (28% for halogens), where RPBE erred by 5%, and its shifts of levels were off by 38%. Both missed our marks."}, {"for": ["bare Co(0001), at 28.5 per nm²", "bare Ni(111), at 28.9 per nm²"], "about": "r²SCAN+rVV10, on the lowest structures that a search on learned potentials and DFT's relaxations found. A mean or a change counts from the starting surface. The cell keeps the untreated lattice, so a modified layer can be strained. Energies have no zero-point, thermal or spin–orbit terms, and none is a barrier. Against measurements, r²SCAN+rVV10 overbound atoms on metals by a mean 12% of their bonds (28% for halogens), where RPBE erred by 5%, and its shifts of levels were off by 38%. Both missed our marks."}], "members": [{"member": "bare Ag(111), at 20.8 per nm²", "note": "Back bonds broken in the cell: 21. Added atoms that lie beneath a neighbour: 8. Atoms other than H, N, O, S and halogens that lie over 1.2 Å from the starting places that they best match: 12 Ag (up to 2.0 Å). With so many moved, another matching of the atoms could give far fewer broken and new bonds. New bonds among the surface's own atoms: 7 Ag–Ag.", "r²SCAN+rVV10": 0.28, "RPBE": 0.48, "rev-vdW-DF2": 0.36}, {"member": "bare Al(111), at 21.8 per nm²", "note": "Back bonds broken in the cell: 23. Added atoms that lie beneath a neighbour: 6. Atoms other than H, N, O, S and halogens that lie over 1.2 Å from the starting places that they best match: 4 Al (up to 3.8 Å; 4 lifted by over 1.5 Å, and at most 3.2).", "r²SCAN+rVV10": 0.05, "RPBE": 0.19, "rev-vdW-DF2": 0.06}, {"member": "bare Co(0001), at 28.5 per nm²", "note": "Back bonds broken in the cell: 0. Added atoms that lie beneath a neighbour: 6. Its own record lists a doubt.", "r²SCAN+rVV10": -0.29, "RPBE": -0.1, "rev-vdW-DF2": -0.27}, {"member": "bare Cu(111), at 27.3 per nm²", "note": "Back bonds broken in the cell: 16. Added atoms that lie beneath a neighbour: 6. Atoms other than H, N, O, S and halogens that lie over 1.2 Å from the starting places that they best match: 12 Cu (up to 1.6 Å). With so many moved, another matching of the atoms could give far fewer broken and new bonds. New bonds among the surface's own atoms: 8 Cu–Cu. All the atoms left in one of its planes have slid sideways, and so changed their partners.", "r²SCAN+rVV10": -0.03, "RPBE": 0.23, "rev-vdW-DF2": 0.09}, {"member": "bare Ir(111), at 23.6 per nm²", "note": "The added atoms lie on the surface, and break none of its back bonds.", "r²SCAN+rVV10": -0.41, "RPBE": -0.15, "rev-vdW-DF2": -0.29}, {"member": "bare Ni(111), at 28.9 per nm²", "note": "Back bonds broken in the cell: 0. Added atoms that lie beneath a neighbour: 6. Its own record lists a doubt.", "r²SCAN+rVV10": -0.36, "RPBE": -0.13, "rev-vdW-DF2": -0.31}, {"member": "bare Pd(111), at 22.9 per nm²", "note": "Back bonds broken in the cell: 0. Added atoms that lie beneath a neighbour: 6. Its own record lists a doubt.", "r²SCAN+rVV10": -0.42, "RPBE": -0.18, "rev-vdW-DF2": -0.34}, {"member": "bare Pt(111), at 22.5 per nm²", "note": "Back bonds broken in the cell: 8. Added atoms that lie beneath a neighbour: 3. Atoms other than H, N, O, S and halogens that lie over 1.2 Å from the starting places that they best match: 1 Pt (up to 4.8 Å; 1 lifted by over 1.5 Å, and at most 2.3). New bonds among the surface's own atoms: 2 Pt–Pt. Its own record lists a doubt.", "r²SCAN+rVV10": -0.38, "RPBE": -0.16, "rev-vdW-DF2": -0.28}, {"member": "bare Rh(111), at 24.1 per nm²", "note": "Back bonds broken in the cell: 6. Added atoms that lie beneath a neighbour: 3. Its own record lists a doubt.", "r²SCAN+rVV10": -0.36, "RPBE": -0.11, "rev-vdW-DF2": -0.25}, {"member": "bare Ru(0001), at 23.8 per nm²", "note": "Back bonds broken in the cell: 0. Added atoms that lie beneath a neighbour: 2. A structure with no broken back bond, and no added atom beneath a neighbour, is within 0.01 eV for each added atom, which is too near to rank.", "r²SCAN+rVV10": -0.35, "RPBE": -0.11, "rev-vdW-DF2": -0.25}], "agreement": {"margin": 0.03, "RPBE against r²SCAN+rVV10": {"on_each_member's_sign": {"agree": 9, "disagree": 0, "too_close_to_tell": 1}, "on_each_pair's_order": {"agree": 31, "disagree": 1, "too_close_to_tell": 13}, "mean_difference": 0.223, "mean_absolute_difference_as_percent_of_the_mean_size": 76.1, "mean_absolute_difference_in_changes_between_members_as_percent_of_their_mean_size": 16.4}, "rev-vdW-DF2 against r²SCAN+rVV10": {"on_each_member's_sign": {"agree": 9, "disagree": 0, "too_close_to_tell": 1}, "on_each_pair's_order": {"agree": 30, "disagree": 0, "too_close_to_tell": 15}, "mean_difference": 0.079, "mean_absolute_difference_as_percent_of_the_mean_size": 27.0, "mean_absolute_difference_in_changes_between_members_as_percent_of_their_mean_size": 18.0}}}, {"quantity": "the change of the work function, in eV", "methods_and_checks": [{"for": ["bare Ag(111), at 20.8 per nm²", "bare Al(111), at 21.8 per nm²", "bare Cu(111), at 27.3 per nm²", "bare Pd(111), at 22.9 per nm²", "bare Pt(111), at 22.5 per nm²", "bare Rh(111), at 24.1 per nm²", "bare Ru(0001), at 23.8 per nm²"], "about": "r²SCAN+rVV10, on the lowest structures that a search on learned potentials and DFT's relaxations found. A mean or a change counts from the starting surface. RPBE and rev-vdW-DF2 are single points on the r²SCAN+rVV10 structures and lattice, and of those only rev-vdW-DF2 has dispersion. The cell keeps the untreated lattice, so a modified layer can be strained. Energies have no zero-point, thermal or spin–orbit terms, and none is a barrier. Against measurements, r²SCAN+rVV10 overbound atoms on metals by a mean 12% of their bonds (28% for halogens), where RPBE erred by 5%, and its shifts of levels were off by 38%. Both missed our marks. A rebuilt layer's shift of levels depends on the structure that its search ended in, which all the methods share. In 76 such layers a second search moved it by a mean 22% (0.24 eV) in r²SCAN+rVV10, and by up to 2 eV, with a change of sign. It moved 78 plain overlayers' shifts by a mean 4%, and seven of those by 0.05 to 0.5 eV."}, {"for": ["bare Co(0001), at 28.5 per nm²", "bare Ni(111), at 28.9 per nm²"], "about": "r²SCAN+rVV10, on the lowest structures that a search on learned potentials and DFT's relaxations found. A mean or a change counts from the starting surface. The cell keeps the untreated lattice, so a modified layer can be strained. Energies have no zero-point, thermal or spin–orbit terms, and none is a barrier. Against measurements, r²SCAN+rVV10 overbound atoms on metals by a mean 12% of their bonds (28% for halogens), where RPBE erred by 5%, and its shifts of levels were off by 38%. Both missed our marks. A rebuilt layer's shift of levels depends on the structure that its search ended in, which all the methods share. In 76 such layers a second search moved it by a mean 22% (0.24 eV) in r²SCAN+rVV10, and by up to 2 eV, with a change of sign. It moved 78 plain overlayers' shifts by a mean 4%, and seven of those by 0.05 to 0.5 eV."}, {"for": ["bare Ir(111), at 23.6 per nm²"], "about": "r²SCAN+rVV10, on the lowest structures that a search on learned potentials and DFT's relaxations found. A mean or a change counts from the starting surface. RPBE and rev-vdW-DF2 are single points on the r²SCAN+rVV10 structures and lattice, and of those only rev-vdW-DF2 has dispersion. The cell keeps the untreated lattice, so a modified layer can be strained. Energies have no zero-point, thermal or spin–orbit terms, and none is a barrier. Against measurements, r²SCAN+rVV10 overbound atoms on metals by a mean 12% of their bonds (28% for halogens), where RPBE erred by 5%, and its shifts of levels were off by 38%. Both missed our marks."}], "members": [{"member": "bare Ag(111), at 20.8 per nm²", "r²SCAN+rVV10": 0.21, "RPBE": 0.19, "rev-vdW-DF2": 0.09}, {"member": "bare Al(111), at 21.8 per nm²", "r²SCAN+rVV10": 0.08, "RPBE": 0.16, "rev-vdW-DF2": 0.15}, {"member": "bare Co(0001), at 28.5 per nm²", "note": "Its own record lists a doubt.", "r²SCAN+rVV10": -0.18, "RPBE": -0.09, "rev-vdW-DF2": -0.13}, {"member": "bare Cu(111), at 27.3 per nm²", "r²SCAN+rVV10": -0.19, "RPBE": -0.17, "rev-vdW-DF2": -0.22}, {"member": "bare Ir(111), at 23.6 per nm²", "r²SCAN+rVV10": -0.87, "RPBE": -0.83, "rev-vdW-DF2": -0.95}, {"member": "bare Ni(111), at 28.9 per nm²", "note": "Its own record lists a doubt.", "r²SCAN+rVV10": 0.13, "RPBE": -0.07, "rev-vdW-DF2": -0.14}, {"member": "bare Pd(111), at 22.9 per nm²", "note": "Its own record lists a doubt.", "r²SCAN+rVV10": 0.21, "RPBE": 0.15, "rev-vdW-DF2": 0.05}, {"member": "bare Pt(111), at 22.5 per nm²", "note": "Its own record lists a doubt.", "r²SCAN+rVV10": -0.87, "RPBE": -0.79, "rev-vdW-DF2": -0.96}, {"member": "bare Rh(111), at 24.1 per nm²", "note": "Its own record lists a doubt.", "r²SCAN+rVV10": -0.21, "RPBE": -0.2, "rev-vdW-DF2": -0.34}, {"member": "bare Ru(0001), at 23.8 per nm²", "r²SCAN+rVV10": -0.32, "RPBE": -0.26, "rev-vdW-DF2": -0.37}], "agreement": {"margin": 0.03, "RPBE against r²SCAN+rVV10": {"on_each_member's_sign": {"agree": 9, "disagree": 1}, "on_each_pair's_order": {"agree": 36, "disagree": 1, "too_close_to_tell": 8}, "mean_difference": 0.01, "mean_absolute_difference_as_percent_of_the_mean_size": 20.2, "mean_absolute_difference_in_changes_between_members_as_percent_of_their_mean_size": 20.9}, "rev-vdW-DF2 against r²SCAN+rVV10": {"on_each_member's_sign": {"agree": 9, "disagree": 1}, "on_each_pair's_order": {"agree": 35, "disagree": 3, "too_close_to_tell": 7}, "mean_difference": -0.081, "mean_absolute_difference_as_percent_of_the_mean_size": 32.1, "mean_absolute_difference_in_changes_between_members_as_percent_of_their_mean_size": 25.7}}}]}